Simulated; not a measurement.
{"formula": "TaRu2Te6", "space_group": "C2/m", "property": "Mössbauer parameters", "of": {"nucleus": "99Ru"}, "method": {"name": "r²SCAN+rVV10", "program": "dft", "known_error": "In our tests its isomer shifts missed 11 measured ones by 0.06 mm/s on average, of a range of 1.9."}, "notes": ["The parameters are for atoms at rest. Velocities are for the γ ray of 89.4 keV. The coupling is eQVzz, for the excited level's tabulated quadrupole moment Q of +231 mb (Stone, IAEA, INDC(NDS)-0833, 2021).", "The hyperfine field rests on the calculated magnetic order, leaves out its orbital and dipolar parts, which can be as large, and isn't given as a value. In our tests on two oxides, with parallel spins, it was 0.9 and 2.9 times the measured one.", "The isomer shift is against Ru metal, from the density at the nucleus by a straight line that is fitted to the measured shifts of 11 sites. Four of those are complex ions, which we calculated in salts of our own choice. We haven't compared this nucleus's calculated couplings with measured ones.", "Spin–orbit coupling is left out, which can move the gradients at and beside Ta and Te. In our tests it moved some heavy elements' by next to nothing, and Bi's in Bi₂Se₃ by over half.", "The gradients are those of the magnetic state, whose order, uneven filling of the orbitals or slight distortion can give a site a gradient or an asymmetry that the structure's symmetry forbids."], "caution": "The crystal's structure or ground state is in some doubt; see the notes after the results.", "structure": {"cell": {"a": 14.239, "b": 3.756, "c": 10.38, "beta": 122.48}, "sites": [["Ru", "4i", 0.3598, 0, 0.7076], ["Ta", "2a", 0, 0, 0], ["Te", "4i", 0.0013, 0, 0.2689], ["Te", "4i", 0.3001, 0, 0.4106], ["Te", "4i", 0.3305, 0, 0.9314]], "relaxed_in": "r²SCAN+rVV10", "starting_structure": "a calculated one from the Open Quantum Materials Database"}, "values": {"sites": {"Ru": {"isomer_shift_mm_per_s": -0.53, "quadrupole_coupling_mm_per_s": 0.37, "Vzz_1e21_V_per_m2": 4.72, "asymmetry": 0.41, "Vzz_axis": "towards a neighbouring Te", "contact_hyperfine_field_T": null}}}, "ground_state": {"method": "r²SCAN+rVV10", "program": "dft", "energy_above_hull_meV_per_atom": 125, "magnetic_order": "ferromagnetic", "kind_of_order_is_decided_in_this_method": false}, "notes_on_the_results": {"notes": ["At Ru the calculation gives a contact hyperfine field of −1.3 T, counted as positive along the crystal's net spin moment.", "By Löwdin's projections, Ru's d orbitals hold 7.47 electrons, and dxy + dx²−y² − (dxz + dyz)/2 − dz² is +0.14, with z along the axis of Vzz. These counts move charge from anions to cations, so they compare only between sites with like neighbours, and to about 0.03 electron. A positive imbalance makes Vzz more positive, but uneven p orbitals, which aren't counted, often outweigh it.", "The remaining notes are on the crystal's structure and ground state.", "The magnetic order is undecided, since the lowest states are too close to rank with confidence. DFT often gives a metal weak moments that the real one lacks, so this one's may not be real."]}, "run_times": {"this_property": ["r²SCAN+rVV10 single point with electric field gradients, 2 runs (9 atoms, spin-polarised): 87 s (864 k-points) and 4.8 min (1,728 k-points) on 16 vCPUs.", "r²SCAN+rVV10 single point (9 atoms, 432 k-points, spin-polarised): 52 s on 16 vCPUs (AMD EPYC).", "Together these used 1.9 vCPU-hours."]}}